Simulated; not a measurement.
{"formula": "CaNbO4", "space_group": "P-1", "property": "barrier to an ion's migration", "of": {"ion": "Ca", "charge": 2, "mechanism": "vacancy", "path": "the easiest"}, "method": {"name": "HSE06 in a supercell, on paths from nudged elastic bands in the learned potential PET-MAD", "program": "The DFT code, with UPET 0.3.1 and ASE 3.30 for the paths", "known_error": "In our tests on 21 barriers of charged defects in insulators, nearly all of them vacancies, HSE06 missed the measured one by 0.16 eV on average and was too low in 17, where r²SCAN missed by 0.13 eV."}, "notes": ["The barrier is the least energy, above the lowest form of one isolated vacancy, at which the hops that were found join into an endless path. The energy to make the vacancy, its binding to other defects, and zero-point motion are left out.", "The supercell has 72 atoms and repeats every 9.1 Å, with the crystal's lattice held. The vacancy is made by removing Ca²⁺, against a uniform background charge, so no polaron goes with it. The lattice is r²SCAN's, and HSE06's own could give another barrier. The potential has no notion of charge, so its own energies may be those of another charge.", "The potential's own figures and the size corrections come from structures that the learned potential PET-MAD relaxed and DFT didn't. The potential was trained on r²SCAN, and has no notion of charge.", "Each energy has its own size correction, for the strain between the defect and its periodic copies, which the potential finds in a cell of 288 atoms. By a sum over point charges, the charge's interaction with its copies makes the barrier too high by about 1.3 eV divided by the static permittivity, which wasn't calculated.", "HSE06 samples the supercell's whole zone with one special k-point.", "The limiting hop is that of DFT's path, and needn't be the one that sets the potential's own barrier.", "The search follows a limited number of forms and hops, and can miss a lower path.", "Fixed settings of the search for hops, unless a run says otherwise: BFGS relaxes the defect's forms to 0.015 eV/Å or for 150 steps, whichever comes first. Each hop is first relaxed halfway along, in up to 5 of the roomiest ways past the atoms in between. Only hops that may bear on a barrier, and a few more, get a band, by one of those ways. Another way gets one only if its middle lies below that band's top, so a lower way can be missed. A band starts with 5 to 9 images between its ends, and has springs of 1 eV/Å² and the improved tangent. FIRE moves it to 0.3 eV/Å or for 25 steps, and then, with its top image climbing and looser limits for the others, to 0.04 eV/Å or for 80 steps. A band that passes a resting place is split there. A top image that hasn't settled is then moved on its own, by BFGS. A hop is given up if its ends relax to other places, if over 0.12 eV/Å is left on its top image, or if an atom jumps over 2.2 Å between images. In a larger cell BFGS relaxes each form and saddle to 0.01 eV/Å or for 110 steps, with a saddle kept from moving along its unstable mode, or along its band if none is found. It counts as lost there if its fastest atom's distance to one of its 4 nearest neighbours changes by over 0.3 Å. Any band still running 120 minutes into the search is stopped, and so is any relaxation at 180 minutes.", "Fixed settings of the denser bands in PET-MAD: up to 12 hops that still have no saddle, and may decide the easiest path or the barrier that was asked for, get such bands from two starts, and keep the lower. Those have 7 to 35 images between their ends, whatever number the run has set, and springs of 5 eV/Å². FIRE moves them whole for up to 250 steps, and only then do their top images climb, by BFGS. They are given up 220 minutes into the search, and in this potential the search's other two limits on time are 180 minutes longer than usual.", "Fixed settings of DFT's correction of a hop: it takes up to 10 quasi-Newton steps, which start from the potential's force constants and move no atom over 0.2 Å. They end once the next is predicted to change the energy by under 0.02 eV, or 0.06 after the last that is allowed, and that change is added. A saddle whose first forces reach 0.15 eV/Å (rms) is also tested by a step off it, if any step is left. HSE06 takes its own such steps after the semilocal functional's, from that one's geometry and force constants wherever it has settled the cell.", "The remaining notes are on the crystal's structure and ground state.", "In a wide-gap oxide of Ti, V, Nb, Ta, Mo or W, the gap in r²SCAN is typically 0 to 15% below the measured edge of absorption, by our tests."], "values": {"barrier_eV": 1.49, "path_crosses_the_crystal": "along [110]", "hops_calculated_in_DFT": [{"between": "two Ca sites", "length_Å": 5.37, "saddle_above_the_lowest_form_eV": 1.49}, {"between": "two Ca sites", "length_Å": 3.91, "saddle_above_the_lowest_form_eV": 1.56}], "neighbours_of_the_moving_ion": {"at_the_limiting_saddle": "4 O at 2.19 to 2.41 Å, 4 more O at 2.60 to 2.91 Å and 2 Nb at 3.04 Å", "nearest_other_atom_there": "O at 3.80 Å", "nearest_O_there_had_they_not_moved": "1.88 to 2.75 Å", "nearest_O_when_it_is_on_its_lattice_site": "7 at 2.32 to 2.60 Å"}, "size_correction_in_the_barrier_eV": -0.2, "by_the_learned_potential_alone": {"barrier_eV": 1.43, "energies_along_the_limiting_hop_without_size_correction_eV": [0.0, 0.21, 0.85, 1.28, 1.55, 1.72, 1.56, 1.27, 0.8, 0.21, 0.02], "limiting_hop_bows_by_Å": 0.2}}, "structure": {"cell": {"a": 5.289, "b": 5.408, "c": 6.408, "alpha": 70.84, "beta": 78.31, "gamma": 83.44}, "sites": [["Ca", "2i", 0.2029, 0.4249, 0.235], ["Nb", "2i", 0.2723, 0.0827, 0.8496], ["O", "2i", 0.0158, 0.8058, 0.9269], ["O", "2i", 0.1766, 0.3476, 0.6175], ["O", "2i", 0.4873, 0.0544, 0.3848], ["O", "2i", 0.4966, 0.7532, 0.041]], "relaxed_in": "r²SCAN", "starting_structure": "a calculated one from the Alexandria database"}, "ground_state": {"method": "r²SCAN", "program": "dft", "energy_above_hull_meV_per_atom": 67, "magnetic_order": "none"}, "notes_on_the_results": {"notes": ["The path also needs 1 other kind of hop, with a lower saddle, which this calculation left to the potential.", "For comparison, r²SCAN by the DFT code puts the limiting saddle 1.53 eV above the same form of the vacancy, with the same correction for the cell's size, where HSE06 has 1.49.", "On the vacancy as r²SCAN had relaxed it, HSE06 found forces of 0.44 eV/Å (rms), and took 2 steps, which moved atoms by up to 0.04 Å. On the saddle as r²SCAN had relaxed it, HSE06 found forces of 0.45 eV/Å (rms), and took 2 steps, which moved atoms by up to 0.04 Å.", "Of 9 candidate hops, the potential has a finished band for 7. With no correction for the cell's size, it has the limiting hop's top at 1.72 eV. The lowest hops that this calculation left to the potential are one of 5.13 Å, with its top at 1.10 eV; one of 5.29 Å along a, at 1.70 eV; one of 3.84 Å, at 2.15 eV. Those with no finished band include one of 5.77 Å, whose roughly relaxed middle lies at 3.29 eV.", "HSE06's barrier was sought only for the easiest path. In the semilocal functional, the easiest path takes 1.53 eV, and joining hops into one network in all three directions takes 2.12 eV without a size correction, by a calculation that rests partly on structures which only the potential relaxed.", "In the supercell the potential has 1.50 eV for the saddle that limits its own easiest path, and on the same structures, with no atom moved, a second potential, PET-OMat, has 1.50 eV."]}, "run_times": {"this_property": ["HSE06 single point, 11 runs: from 6 s (12 atoms, 18 k-points) to 2.6 min (71 atoms, 1 k-point, charged cell) on 16 vCPUs, summing to 9.8 min.", "r²SCAN single point, 16 runs: from 3 s (12 atoms, 18 k-points) to 35 s (71 atoms, 1 k-point, charged cell) on 4 vCPUs, summing to 6.8 min.", "The learned potential PET-MAD, relaxations and nudged elastic bands for a vacancy's hops, then single points of the smaller cell in PET-OMat (71 atoms, at least 7 paths, minima and saddles relaxed again with 287 atoms): 22 min on 16 vCPUs (Intel Xeon).", "The learned potential PET-MAD, finite-difference Hessian to precondition DFT's steps, 3 runs (71 atoms): 44 to 59 s each on 4 vCPUs (Intel Xeon), summing to 2.6 min.", "Together these used 9.0 vCPU-hours."]}}